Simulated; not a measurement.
{"formula": "ZrTiSbP", "space_group": "P6_3mc", "property": "phonon-limited electrical resistivity", "method": {"name": "Harmonic phonons and their coupling to the electrons by linear response in r²SCAN, without spin–orbit coupling, and then the Boltzmann equation, whose result our own script scales to the converged plasma energy", "program": "dft", "known_error": "In our tests it gave 0.35 to 1.6 times the measured resistivities of 37 compounds, and typically 0.85 times."}, "notes": ["Zr and Ti are ordered here on sites with like surroundings, over which a real sample may mix them at random. The resistivity is the ordered model's. Scattering by disorder is left out, and can far outweigh the phonons', so the disordered alloy's may be many times higher.", "The mesh of phonons stands for a supercell 11 Å wide. The electrons' smearing of 0.4 eV, with which the phonons were calculated, can hide a weak charge-density wave. For the sums over the Fermi surface, the phonons and their coupling were interpolated onto a much denser mesh.", "The resistivity that is given without an axis is the inverse of the conductivity's mean over directions, the mean free path is a mean too, and the plasma energy a root mean square.", "In our tests on 20 superconductors, λ in r²SCAN was typically 1.5 times the value inferred from experiment."], "values": {"resistivity_300K_microohm_cm": 33, "resistivity_by_axis_300K_microohm_cm": {"a": 33, "c": 34}, "resistivity_rise_300K_percent_per_K": 0.39, "resistivity_77K_microohm_cm": 3.7, "resistivity_of_8nm_wire_along_best_of_three_axes_300K_microohm_cm": 68, "current_weighted_mean_free_path_300K_nm": 13, "drude_lifetime_300K_fs": 29, "electronic_thermal_conductivity_by_wiedemann_franz_300K_W_per_m_K": 22, "plasma_energy_eV": 2.3, "plasma_energy_by_axis_eV": {"a": 2.4, "c": 2.1}, "root_mean_square_fermi_speed_1e6_m_per_s": 0.36, "states_of_both_spins_at_fermi_level_per_eV_per_atom": 0.29, "electron_phonon_coupling_lambda": 0.15, "transport_electron_phonon_coupling": 0.17, "phonon_energy_below_which_half_of_the_transport_coupling_lies_meV": 25, "phonon_energy_below_which_half_of_the_resistivity_at_77K_lies_meV": 20}, "structure": {"cell": {"a": 3.744, "c": 12.943}, "sites": [["Zr", "2b", "1/3", "2/3", 0], ["Ti", "2b", "1/3", "2/3", 0.2964], ["Sb", "2b", "1/3", "2/3", 0.6559], ["P", "2a", 0, 0, 0.3893]], "relaxed_in": "r²SCAN", "starting_structure": "a calculated one from the Open Quantum Materials Database"}, "ground_state": {"method": "r²SCAN", "program": "dft", "energy_above_hull_meV_per_atom": 9, "magnetic_order": "none"}, "notes_on_the_results": {"notes": ["In μΩ cm, the resistivity is 1207 times the transport coupling, λ_tr, over the square of the plasma energy in eV, times 0.92 for how fully 300 K excites the phonons, and times 0.91 for the rest: the current favours the states that scatter least, and the bands change within kT of the Fermi level. The rise with temperature and the value at 77 K are by Ziman's formula, which at 77 K lay 10 to 80% above the full Boltzmann equation in our tests.", "The wire is a square one along a, the best of three directions at right angles, whose walls scatter every electron diffusely. Wires in other directions may differ: in our two tests on cubic metals, they gave up to 7% more in NiAl, and about twice as much in ReO₃.", "The mean free path isn't scaled to the converged plasma energy, and its convergence with the mesh for the Fermi surface wasn't checked. With an eighth of the points on the mesh for the Fermi surface, the resistivity comes out within 1%, and the wire's differs by under 1%. The density of states on the mesh for the Fermi surface is 4% above the converged one, so λ is probably about as much too high. The figure that is given for the states at the Fermi level is the converged one, and not the mesh's. The phonons' own mesh wasn't refined. The phonons were calculated directly at none of the wavevectors that would double the primitive cell, so an instability there could be missed."]}, "run_times": {"this_property": ["r²SCAN single point, 2 runs (8 atoms): 6 s (72 k-points) and 34 s (676 k-points) on 4 vCPUs (Intel Xeon).", "r²SCAN relaxation (8 atoms, 300 k-points, 2 steps): 16 s on 4 vCPUs (Intel Xeon).", "r²SCAN DFPT electron–phonon coupling with its ground state, Boltzmann resistivity and Eliashberg equations (8 atoms, 243 k-points, 9-point q-mesh, 4,608-point fine k- and q-mesh): 46 min on 16 vCPUs (Intel Xeon).", "Together these used 12 vCPU-hours."]}}